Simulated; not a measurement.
{"formula": "CaZnSiO4", "space_group": "Cmcm", "property": "elastic stiffness", "method": {"name": "r²SCAN, from the stresses under strains of about 1% with the atoms relaxed, at 0 K", "program": "dft", "known_error": "In our tests of r²SCAN on semiconductors and insulators without moments, the bulk modulus was typically 6% from the measured one (167 crystals), and the shear modulus 4%, mostly too high (57)."}, "notes": ["The constants are the independent ones, in Voigt's notation, with x along a and y in the plane of a and b.", "The first three moduli are a polycrystal's, as Hill's means of Reuss's and Voigt's bounds, and they give the sound speeds and the Debye temperature. The hydrostatic bulk modulus is a single crystal's, in the limit of zero pressure. The minimum conductivity is Cahill's estimate of what vibrations alone would carry in the same solid fully disordered, at high temperature, and isn't the crystal's.", "An elastically stable crystal can still have unstable vibrations.", "The remaining notes are on the crystal's structure and ground state.", "The gap in r²SCAN is typically 20 to 30% too narrow, by our tests."], "caution": "Some of these results are doubtful; see the notes after them.", "values": {"bulk_modulus_GPa": 130, "shear_modulus_GPa": 49.5, "young_modulus_GPa": 132, "poisson_ratio": 0.33, "elastically_stable": true, "elastic_constants_GPa": {"C11": 221, "C12": 47.3, "C13": 72.9, "C22": 246, "C23": 92.8, "C33": 296, "C44": 22.4, "C55": 52.2, "C66": 29.0}, "density_g_per_cm3": 3.9, "hydrostatic_bulk_modulus_GPa": 128, "bulk_modulus_bounds_GPa": [128, 132], "shear_modulus_bounds_GPa": [41.5, 57.4], "universal_anisotropy_index": 2.0, "bulk_over_shear_modulus": 2.63, "young_moduli_along_x_y_z_GPa": [201, 214, 247], "linear_compressibilities_along_x_y_z_per_TPa": [3.37, 2.78, 1.68], "longitudinal_sound_speed_km_per_s": 7.09, "transverse_sound_speed_km_per_s": 3.56, "mean_sound_speed_km_per_s": 4.0, "debye_temperature_K": 519, "minimum_lattice_thermal_conductivity_W_per_m_K": 1.5}, "structure": {"cell": {"a": 5.976, "b": 9.013, "c": 6.248}, "sites": [["Ca", "4a", 0, 0, 0], ["Zn", "4c", 0, 0.3412, 0.25], ["Si", "4c", 0, 0.6389, 0.25], ["O", "8f", 0, 0.2577, 0.5357], ["O", "8g", 0.2147, 0.5234, 0.25]], "relaxed_in": "r²SCAN", "starting_structure": "a calculated one from the Alexandria database"}, "ground_state": {"method": "r²SCAN", "program": "dft", "energy_above_hull_meV_per_atom": 54, "magnetic_order": "none"}, "notes_on_the_results": {"notes": ["The crystal is so anisotropic that its polycrystal's shear modulus, and what follows from that, is only a rough guide."]}, "run_times": {"this_property": ["r²SCAN relaxation in a fixed cell for the elastic constants, 7 runs (14 atoms, 128 k-points): from 7 s to 21 s (both of those: 5 steps) on 16 vCPUs, summing to 79 s."]}}